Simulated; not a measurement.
{"formula": "FrHTe", "space_group": "Amm2", "property": "electric field gradients and quadrupole couplings", "method": {"name": "r²SCAN+rVV10", "program": "dft", "known_error": "In our tests on 74 crystals, 83 quadrupole couplings of various elements lay typically 10% from the measured ones, and within 25% four times in five, though small ones can be far off."}, "notes": ["The gradients are for atoms at rest. Vzz is the tensor's principal value of largest size. A coupling is the size of eQVzz/h, for the isotope's tabulated quadrupole moment Q (Stone, IAEA, INDC(NDS)-0833, 2021). A site's number counts its element's sites in the structure's order.", "Spin–orbit coupling is left out, which can move the gradients at and beside Te. In our tests it moved some heavy elements' by next to nothing, and Bi's in Bi₂Se₃ by over half.", "We haven't compared a gradient at Fr1 and Fr2 with measurement, so the known error doesn't cover it.", "Our tests had no ²H.", "The remaining notes are on the crystal's structure and ground state.", "Nearly all the compounds of Fr from which the hull is built are copies of like elements' compounds, so a missing competing phase is likelier than usual.", "Without spin–orbit coupling, a narrow gap in r²SCAN+rVV10 of a compound of Sb, Te, Hg or Tl can be too wide as well as too narrow."], "caution": "Some of these results are doubtful; see the notes after them.", "values": {"sites": {"Fr1": {"Vzz_1e21_V_per_m2": 5.82, "asymmetry": 0.83}, "Fr2": {"Vzz_1e21_V_per_m2": 3.5, "asymmetry": 0.61}, "H": {"Vzz_1e21_V_per_m2": 3.04, "asymmetry": 0.01, "Vzz_axis": "along b (towards a neighbouring H)", "isotope": "2H", "quadrupole_coupling_size_MHz": 0.21, "highest_NQR_line_MHz": 0.158}, "Te": {"Vzz_1e21_V_per_m2": 85.6, "asymmetry": 0.0}}}, "structure": {"cell": {"a": 6.507, "b": 6.161, "c": 10.9}, "sites": [["Fr", "2a", 0, 0, 0], ["Fr", "2b", 0.5, 0, 0.3381], ["H", "4d", 0, 0.0611, 0.3028], ["Te", "4c", 0.2839, 0, 0.669]], "relaxed_in": "r²SCAN+rVV10", "starting_structure": "a guess, made by putting other elements into another crystal's structure, with its cell estimated from like compounds, by learned potentials and a fit to DFT's volumes"}, "ground_state": {"method": "r²SCAN+rVV10", "program": "dft", "energy_above_hull_meV_per_atom": 13, "magnetic_order": "none"}, "notes_on_the_results": {"notes": ["Among the atoms of H, Vzz lies along 2 different directions.", "Where the asymmetry is near 1, Vzz's sign and axis say little."]}, "run_times": {"this_property": ["r²SCAN+rVV10 single point with electric field gradients (6 atoms, 180 k-points): 39 s on 4 vCPUs (Intel Xeon)."]}}